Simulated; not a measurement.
{"series": "Ions by the loss of O from MoOBrₙ, in the gas", "what_changes": "the number of Br ligands, n", "about": "These values are gathered from the members' own records, and the series may have further members that aren't given here. A pair of members is compared in the methods that have both. The methods disagree on it if two put it in opposite orders, each by more than any stated margin, and it's otherwise too close to tell if one is within that margin. Signs are counted likewise. A percentage is null where the mean size is within the margin. Agreement between methods doesn't show that they're right.", "quantities": [{"quantity": "the threshold at 0 K of dissociative attachment, with the electron on what is lost, in eV", "methods_and_checks": ["A threshold is the least energy that an electron has to bring for the parts at rest, with no barrier or resonance calculated, and a negative one means that the step gives out energy. Single points in PySCF, in a triple-zeta basis with diffuse functions (quadruple zeta for CCSD(T)), on ωB97X-D3(BJ) structures, with a shared spin–orbit shift and, unless the value is vertical, zero-point energy. A member may never have been made. Each ion has the lowest form that any start reached. Other isomers weren't searched for, and may lie lower. Thresholds of attachment aren't checked against measurements."], "members": [{"member": "e⁻ + MoO → Mo + O⁻", "ωB97M-V": 3.7, "PBE0-D3(BJ)": 3.68, "r²SCAN-D4": 3.85, "B2GP-PLYP-D3(BJ)": 4.08, "CCSD(T)": 3.94}, {"member": "e⁻ + MoOBr → MoBr + O⁻", "note": "ωB97M-V is 0.39 eV from CCSD(T) for this value, so the main value is unsure.", "ωB97M-V": 4.52, "PBE0-D3(BJ)": 4.53, "r²SCAN-D4": 4.75, "B2GP-PLYP-D3(BJ)": 4.97, "CCSD(T)": 4.91}, {"member": "e⁻ + MoOBr2 → MoBr2 + O⁻", "note": "ωB97M-V is 0.36 eV from CCSD(T) for this value, so the main value is unsure.", "ωB97M-V": 5.03, "PBE0-D3(BJ)": 5.05, "r²SCAN-D4": 5.26, "B2GP-PLYP-D3(BJ)": 5.52, "CCSD(T)": 5.39}, {"member": "e⁻ + MoOBr3 → MoBr3 + O⁻", "note": "ωB97M-V is 0.44 eV from CCSD(T) for this value, so the main value is unsure. CCSD(T) is unsure, since its triples move it by 0.67 eV for this value.", "ωB97M-V": 4.38, "PBE0-D3(BJ)": 4.51, "r²SCAN-D4": 4.85, "B2GP-PLYP-D3(BJ)": 5.06, "CCSD(T)": 4.82}, {"member": "e⁻ + MoOBr4 → MoBr4 + O⁻", "note": "ωB97M-V is 0.56 eV from CCSD(T) for this value, so the main value is unsure. CCSD(T) is unsure, since its triples move it by 0.79 eV for this value.", "ωB97M-V": 2.77, "PBE0-D3(BJ)": 3.0, "r²SCAN-D4": 3.38, "B2GP-PLYP-D3(BJ)": 3.62, "CCSD(T)": 3.33}], "agreement": {"margin": 0.05, "all methods": {"on_each_member's_sign": {"agree": 5, "disagree": 0}, "on_each_pair's_order": {"agree": 9, "disagree": 1}}, "PBE0-D3(BJ) against ωB97M-V": {"on_each_member's_sign": {"agree": 5, "disagree": 0}, "on_each_pair's_order": {"agree": 9, "disagree": 0, "too_close_to_tell": 1}, "mean_difference": 0.074, "mean_absolute_difference_as_percent_of_the_mean_size": 2.0, "mean_absolute_difference_in_changes_between_members_as_percent_of_their_mean_size": 11.6}, "r²SCAN-D4 against ωB97M-V": {"on_each_member's_sign": {"agree": 5, "disagree": 0}, "on_each_pair's_order": {"agree": 9, "disagree": 1}, "mean_difference": 0.338, "mean_absolute_difference_as_percent_of_the_mean_size": 8.3, "mean_absolute_difference_in_changes_between_members_as_percent_of_their_mean_size": 21.7}, "B2GP-PLYP-D3(BJ) against ωB97M-V": {"on_each_member's_sign": {"agree": 5, "disagree": 0}, "on_each_pair's_order": {"agree": 9, "disagree": 1}, "mean_difference": 0.57, "mean_absolute_difference_as_percent_of_the_mean_size": 14.0, "mean_absolute_difference_in_changes_between_members_as_percent_of_their_mean_size": 21.9}, "CCSD(T) against ωB97M-V": {"on_each_member's_sign": {"agree": 5, "disagree": 0}, "on_each_pair's_order": {"agree": 10, "disagree": 0}, "mean_difference": 0.398, "mean_absolute_difference_as_percent_of_the_mean_size": 9.8, "mean_absolute_difference_in_changes_between_members_as_percent_of_their_mean_size": 13.5}}}, {"quantity": "the threshold at 0 K of dissociative ionisation, in eV", "methods_and_checks": ["A threshold is the least energy that an electron has to bring for the parts at rest, with no barrier or resonance calculated, and a negative one means that the step gives out energy. Single points in PySCF, in a triple-zeta basis with diffuse functions (quadruple zeta for CCSD(T)), on ωB97X-D3(BJ) structures, with a shared spin–orbit shift and, unless the value is vertical, zero-point energy. A member may never have been made. Each ion has the lowest form that any start reached. Other isomers weren't searched for, and may lie lower. The check that follows covers only the members that are marked as within it. On 16 measured thresholds of dissociative ionisation (of halomethanes, three hydrides and three carbonyls), ωB97M-V is off by a mean of 0.25 eV (2.1%), which passes the limit of 3% that was set beforehand, as do its trends."], "members": [{"member": "e⁻ + MoO → Mo⁺ + O + 2 e⁻", "note": "CCSD(T) is unsure, since its triples move it by 0.78 eV for this value.", "ωB97M-V": 12.08, "PBE0-D3(BJ)": 12.24, "r²SCAN-D4": 12.81, "B2GP-PLYP-D3(BJ)": 12.43, "CCSD(T)": 12.42}, {"member": "e⁻ + MoOBr → MoBr⁺ + O + 2 e⁻", "note": "ωB97M-V is 0.46 eV from CCSD(T) for this value, so the main value is unsure. CCSD(T) is unsure, since its triples move it by 0.73 eV for this value.", "ωB97M-V": 13.95, "PBE0-D3(BJ)": 13.98, "r²SCAN-D4": 14.48, "B2GP-PLYP-D3(BJ)": 14.33, "CCSD(T)": 14.4}, {"member": "e⁻ + MoOBr2 → MoBr2⁺ + O + 2 e⁻", "ωB97M-V": 15.04, "PBE0-D3(BJ)": 14.84, "r²SCAN-D4": 15.06, "B2GP-PLYP-D3(BJ)": 15.21, "CCSD(T)": 15.2}, {"member": "e⁻ + MoOBr3 → MoBr3⁺ + O + 2 e⁻", "ωB97M-V": 14.69, "PBE0-D3(BJ)": 14.52, "r²SCAN-D4": 14.78, "B2GP-PLYP-D3(BJ)": 14.89, "CCSD(T)": 14.85}, {"member": "e⁻ + MoOBr4 → MoBr4⁺ + O + 2 e⁻", "ωB97M-V": 12.87, "PBE0-D3(BJ)": 12.78, "r²SCAN-D4": 13.1, "B2GP-PLYP-D3(BJ)": 13.09, "CCSD(T)": 13.11}], "agreement": {"margin": 0.05, "all methods": {"on_each_member's_sign": {"agree": 5, "disagree": 0}, "on_each_pair's_order": {"agree": 10, "disagree": 0}}, "PBE0-D3(BJ) against ωB97M-V": {"on_each_member's_sign": {"agree": 5, "disagree": 0}, "on_each_pair's_order": {"agree": 10, "disagree": 0}, "mean_difference": -0.054, "mean_absolute_difference_as_percent_of_the_mean_size": 0.9, "mean_absolute_difference_in_changes_between_members_as_percent_of_their_mean_size": 11.9}, "r²SCAN-D4 against ωB97M-V": {"on_each_member's_sign": {"agree": 5, "disagree": 0}, "on_each_pair's_order": {"agree": 10, "disagree": 0}, "mean_difference": 0.32, "mean_absolute_difference_as_percent_of_the_mean_size": 2.3, "mean_absolute_difference_in_changes_between_members_as_percent_of_their_mean_size": 24.0}, "B2GP-PLYP-D3(BJ) against ωB97M-V": {"on_each_member's_sign": {"agree": 5, "disagree": 0}, "on_each_pair's_order": {"agree": 10, "disagree": 0}, "mean_difference": 0.264, "mean_absolute_difference_as_percent_of_the_mean_size": 1.9, "mean_absolute_difference_in_changes_between_members_as_percent_of_their_mean_size": 7.4}, "CCSD(T) against ωB97M-V": {"on_each_member's_sign": {"agree": 5, "disagree": 0}, "on_each_pair's_order": {"agree": 10, "disagree": 0}, "mean_difference": 0.27, "mean_absolute_difference_as_percent_of_the_mean_size": 2.0, "mean_absolute_difference_in_changes_between_members_as_percent_of_their_mean_size": 9.8}}}, {"quantity": "the threshold at 0 K of dissociative attachment, with the electron on what remains, in eV", "methods_and_checks": ["A threshold is the least energy that an electron has to bring for the parts at rest, with no barrier or resonance calculated, and a negative one means that the step gives out energy. Single points in PySCF, in a triple-zeta basis with diffuse functions (quadruple zeta for CCSD(T)), on ωB97X-D3(BJ) structures, with a shared spin–orbit shift and, unless the value is vertical, zero-point energy. A member may never have been made. Each ion has the lowest form that any start reached. Other isomers weren't searched for, and may lie lower. Thresholds of attachment aren't checked against measurements."], "members": [{"member": "e⁻ + MoO → Mo⁻ + O", "ωB97M-V": 4.55, "PBE0-D3(BJ)": 4.7, "r²SCAN-D4": 5.01, "B2GP-PLYP-D3(BJ)": 4.89, "CCSD(T)": 4.63}, {"member": "e⁻ + MoOBr → MoBr⁻ + O", "note": "CCSD(T) is unsure, since its triples move it by 0.74 eV for this value.", "ωB97M-V": 4.75, "PBE0-D3(BJ)": 4.64, "r²SCAN-D4": 4.94, "B2GP-PLYP-D3(BJ)": 5.15, "CCSD(T)": 4.94}, {"member": "e⁻ + MoOBr2 → MoBr2⁻ + O", "note": "CCSD(T) is unsure, since its triples move it by 0.85 eV for this value.", "ωB97M-V": 3.91, "PBE0-D3(BJ)": 3.83, "r²SCAN-D4": 4.22, "B2GP-PLYP-D3(BJ)": 4.33, "CCSD(T)": 4.1}, {"member": "e⁻ + MoOBr3 → MoBr3⁻ + O", "note": "ωB97M-V is 0.42 eV from CCSD(T) for this value, so the main value is unsure. CCSD(T) is unsure, since its triples move it by 1.09 eV for this value.", "ωB97M-V": 3.06, "PBE0-D3(BJ)": 3.24, "r²SCAN-D4": 3.81, "B2GP-PLYP-D3(BJ)": 3.85, "CCSD(T)": 3.47}, {"member": "e⁻ + MoOBr4 → MoBr4⁻ + O", "note": "ωB97M-V is 0.63 eV from CCSD(T) for this value, so the main value is unsure. CCSD(T) is unsure, since its triples move it by 1.29 eV for this value.", "ωB97M-V": 1.18, "PBE0-D3(BJ)": 1.57, "r²SCAN-D4": 2.25, "B2GP-PLYP-D3(BJ)": 2.32, "CCSD(T)": 1.81}], "agreement": {"margin": 0.05, "all methods": {"on_each_member's_sign": {"agree": 5, "disagree": 0}, "on_each_pair's_order": {"agree": 9, "disagree": 1}}, "PBE0-D3(BJ) against ωB97M-V": {"on_each_member's_sign": {"agree": 5, "disagree": 0}, "on_each_pair's_order": {"agree": 9, "disagree": 1}, "mean_difference": 0.106, "mean_absolute_difference_as_percent_of_the_mean_size": 5.2, "mean_absolute_difference_in_changes_between_members_as_percent_of_their_mean_size": 14.6}, "r²SCAN-D4 against ωB97M-V": {"on_each_member's_sign": {"agree": 5, "disagree": 0}, "on_each_pair's_order": {"agree": 9, "disagree": 1}, "mean_difference": 0.556, "mean_absolute_difference_as_percent_of_the_mean_size": 15.9, "mean_absolute_difference_in_changes_between_members_as_percent_of_their_mean_size": 25.5}, "B2GP-PLYP-D3(BJ) against ωB97M-V": {"on_each_member's_sign": {"agree": 5, "disagree": 0}, "on_each_pair's_order": {"agree": 10, "disagree": 0}, "mean_difference": 0.618, "mean_absolute_difference_as_percent_of_the_mean_size": 17.7, "mean_absolute_difference_in_changes_between_members_as_percent_of_their_mean_size": 23.1}, "CCSD(T) against ωB97M-V": {"on_each_member's_sign": {"agree": 5, "disagree": 0}, "on_each_pair's_order": {"agree": 10, "disagree": 0}, "mean_difference": 0.3, "mean_absolute_difference_as_percent_of_the_mean_size": 8.6, "mean_absolute_difference_in_changes_between_members_as_percent_of_their_mean_size": 15.3}}}]}